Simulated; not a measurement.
{"material": "amorphous SiO₂/largely crystalline HfO₂ with an oxide layer of 50% Gd and 50% Sc, at 3.6×10¹⁴ cations/cm²", "family": "thinner and thicker dipole layers between amorphous silica and largely crystalline hafnia", "design": {"dopant": "Gd", "codopant": "Sc", "share": 50, "cations": 4}, "added_cations_1e14_per_cm2": {"Gd": 1.81, "Sc": 1.81}, "method": "Learned potentials made this structure. NEP89 quenched the two films, and PET-MAD relaxed them, and then, with every mass set to 25 u, melted the middle of the stack at 5000 K, held it at 3200 K for 4.5 ps, cooled it to 1400 K in 9 ps and then to 100 K, and relaxed it. r²SCAN in VASP at 420 eV (PAW, Γ point, dipole correction) then relaxed it for up to 12 steps, towards 0.12 eV/Å. Atoms tagged 0 stayed where the potentials put them, and those tagged 2 moved as one body. A threshold shift is the vacuum step of a blank, which is the same stack with a layer of HfO₂, less this stack's. The learned potential is poor for open 4f shells, so it melted Y in place of Gd, and only the DFT relaxation tells the two apart. There Gd is trivalent, with its 4f electrons held in the core, so their levels are left out of the gap. Our DFT code has no PAW file of Eu, Gd or Yb with 4f in the core, so VASP calculated these cells. The undoped ones are our DFT code's. The blank's layer has as many cations as this one. What HSE06 adds to the blank is taken from a blank with eight. No cell was tested for whether bonds still join the silica to the hafnia.", "check_against_measurements": "At this dose the method failed its check. With La, Al and Y, mean shifts from the blank were 0.165 V off, where predicting no shift gives 0.166, though the three came out in the measured order. From the stack with no layer, which wasn't the check's zero, they were 0.05 V off. The measured values were interpolated or scaled from other doses, and the other elements and quantities are unchecked at this one. Measured with Gd alone, in other stacks: about −0.35 V from a cap of unknown dose, though +0.11 V without the gate's silicon overlayer (Caraveo-Frescas et al., Applied Physics Letters, 2012). Measured with Sc alone, in other stacks: −0.05 V for a whole film of its oxide, with fixed charge taken out (Adachi et al., ECS Transactions 11(4), 157, 2007).", "limits": "There is no silicon channel, gate metal or fixed charge, and the layer was put at the interface by hand. The potentials have no explicit long-range electrostatics. PET-MAD's energies favour large dipoles more than r²SCAN's do, so it probably exaggerates differences between layers. The slab's free faces can set its gap. The melt's height is fixed by an assumed volume for each oxide, which the added thickness mostly repeats.", "note": "This is one small glass. Its step scatters from glass to glass by 0.6 to 1.2 V, depending on the layer, so only the mean of many is a prediction. A state's shares are of its weight inside VASP's PAW spheres, and another division would give other shares.", "zero_of_the_shifts": "The blank only adds HfO₂ to HfO₂, which should shift nothing, yet its vacuum step lies 0.21 ± 0.05 V from that of the stack with no layer, for an unknown cause. So the zero of these shifts is unsure by about that much, and those from the blank were mostly more negative than the measured ones. This layer's mean shift is negative from the blank and positive from the stack with no layer, so the calculation doesn't show which way it moves a threshold.", "threshold_shift_of_all_cells_V": {"mean": -0.132, "standard_error": 0.083, "cells": 128, "mean_from_the_stack_with_no_layer": 0.081}, "r2SCAN": {"vacuum_step_hafnia_less_silica_eV": -2.325, "slab_gap_eV": 3.883, "highest_filled_state_shares": {"Si": 0.0, "O": 0.96, "Hf": 0.02, "Gd": 0.02, "Sc": 0.0}, "lowest_empty_state_shares": {"Si": 0.0, "O": 0.15, "Hf": 0.85, "Gd": 0.0, "Sc": 0.0}, "threshold_shift_V": 0.353, "largest_force_left_eV_per_angstrom": 0.091, "dopants": {"Gd": {"effective_coordination_number": 5.38, "oxygen_bond_angstrom": 2.294, "share_of_its_oxygens_on_Si": 0.55, "share_of_its_oxygens_on_Hf": 0.64}, "Sc": {"effective_coordination_number": 5.17, "oxygen_bond_angstrom": 2.086, "share_of_its_oxygens_on_Si": 0.27, "share_of_its_oxygens_on_Hf": 0.82}}, "Si_O_Si_bridges": 42, "oxygens_on_one_Si": 12, "O_O_bonds": 0}, "structure_from_the_learned_potentials": {"cell_angstrom": [10.5, 10.5, 28.0], "elements": "Si O O O O O Si Si Si O O Si O O O O Si O Si O O Si Si O O O Si O O Si O O Si Si O Si O Si O O Si Si Si O O O O O Si O O O O O O O O O Si O O O Si O Si O Si O O O Si O Hf Hf Hf O O O O O O O O O O O O Hf Hf Hf O O Hf Hf Hf O Hf Hf O Hf Hf O O O O O Hf O O O Hf Hf O Hf O O O Hf O Hf O O O O O O O O Hf O O O O O O Hf Hf Hf O Hf O O O O Gd Gd O O O Sc Sc O O O", "tags": "1110001011101001010110000001010001111000110010010101001010110110100101012222112221122111111211222121212111221111211122122111122222122121222111221111111111", "positions_angstrom": [[8.601, 5.588, 11.592], [8.987, 5.23, 10.052], [4.964, 0.637, 10.335], [1.648, 9.165, 5.796], [3.771, 7.743, 5.418], [7.476, 1.032, 6.059], [4.018, 0.295, 14.272], [8.667, 5.42, 8.472], [8.539, 1.757, 13.758], [1.629, 7.544, 12.019], [5.951, 2.746, 11.411], [5.131, 8.196, 6.205], [9.218, 8.28, 14.622], [7.151, 5.95, 8.352], [3.136, 3.356, 7.361], [5.172, 6.077, 15.412], [9.757, 3.975, 6.449], [7.534, 4.564, 12.209], [4.71, 3.02, 7.333], [3.364, 2.719, 10.913], [1.798, 4.27, 9.58], [0.182, 9.459, 6.412], [2.316, 7.725, 6.114], [6.136, 0.165, 8.081], [9.752, 8.157, 6.074], [8.655, 4.036, 7.638], [6.038, 0.501, 6.521], [10.365, 0.499, 10.356], [9.465, 2.635, 5.644], [2.256, 3.897, 11.115], [4.958, 1.707, 6.395], [1.26, 6.576, 5.695], [10.224, 6.617, 6.259], [3.037, 6.967, 11.564], [3.684, 0.286, 15.98], [4.808, 2.256, 10.393], [6.469, 4.421, 17.835], [5.891, 5.716, 7.363], [1.317, 1.88, 8.663], [0.708, 3.971, 7.166], [6.289, 10.451, 9.701], [6.389, 3.56, 12.729], [0.189, 0.71, 8.821], [9.818, 6.382, 7.831], [6.983, 8.846, 13.319], [0.458, 9.828, 7.988], [9.933, 0.17, 5.696], [7.669, 0.726, 10.106], [9.016, 1.282, 6.412], [8.812, 9.437, 11.66], [6.062, 6.858, 6.189], [8.956, 1.535, 12.237], [9.345, 1.273, 8.033], [4.539, 5.926, 8.255], [3.531, 7.485, 10.102], [2.402, 7.455, 7.724], [7.865, 7.03, 11.578], [9.585, 5.311, 5.521], [8.926, 0.432, 11.07], [5.588, 0.438, 14.296], [4.741, 8.423, 7.776], [9.775, 2.43, 14.585], [7.923, 9.188, 14.616], [5.104, 2.772, 8.877], [7.437, 8.554, 11.768], [5.697, 9.625, 5.698], [1.774, 3.389, 8.232], [1.129, 3.465, 12.157], [5.662, 4.224, 6.763], [5.123, 4.216, 13.426], [3.788, 7.325, 8.531], [6.46, 9.022, 10.526], [4.332, 4.634, 22.142], [7.832, 9.886, 22.161], [6.082, 1.97, 21.046], [7.832, 0.854, 20.768], [2.551, 7.51, 18.988], [4.46, 2.694, 16.581], [6.084, 8.592, 22.53], [4.333, 3.381, 20.558], [7.836, 8.636, 20.575], [5.966, 9.947, 18.217], [3.164, 1.629, 13.895], [6.08, 5.781, 22.575], [6.079, 0.535, 22.582], [2.386, 7.038, 14.999], [3.194, 9.459, 13.92], [2.467, 9.051, 15.721], [4.169, 9.034, 18.55], [5.879, 6.193, 17.197], [6.053, 2.158, 18.928], [4.332, 0.854, 20.76], [9.849, 6.163, 17.026], [0.736, 3.382, 18.44], [4.332, 9.888, 22.157], [0.832, 0.855, 20.761], [0.832, 4.635, 22.148], [7.89, 3.053, 18.38], [4.334, 8.633, 20.574], [3.894, 5.667, 14.006], [7.831, 4.634, 22.146], [0.88, 7.753, 16.905], [2.582, 0.538, 22.578], [9.684, 2.111, 18.951], [6.015, 7.485, 18.846], [1.15, 5.193, 17.749], [2.584, 7.224, 21.055], [9.579, 3.342, 22.521], [2.938, 5.275, 11.694], [0.921, 2.255, 16.707], [4.519, 3.457, 18.434], [0.701, 8.909, 18.514], [9.585, 8.594, 22.531], [7.718, 8.668, 18.139], [9.306, 4.426, 17.9], [0.81, 10.21, 15.597], [7.833, 6.109, 20.762], [9.581, 1.972, 21.05], [4.095, 5.335, 17.928], [9.584, 7.225, 21.056], [2.584, 5.782, 22.575], [9.523, 9.953, 17.809], [2.398, 9.932, 18.11], [9.578, 7.524, 18.882], [2.629, 2.66, 18.833], [2.583, 3.342, 22.513], [0.828, 3.382, 20.564], [9.583, 0.537, 22.582], [2.582, 1.971, 21.044], [7.832, 3.382, 20.561], [7.181, 2.608, 13.834], [9.582, 5.782, 22.576], [0.834, 6.107, 20.762], [2.357, 4.185, 14.763], [0.833, 8.632, 20.574], [9.914, 0.899, 16.3], [0.832, 9.889, 22.157], [6.083, 7.224, 21.054], [6.081, 3.34, 22.515], [2.747, 2.425, 15.623], [7.232, 9.29, 16.109], [7.859, 6.909, 17.052], [4.334, 6.107, 20.757], [2.582, 8.594, 22.528], [0.35, 7.261, 13.707], [6.027, 0.806, 16.397], [8.004, 1.778, 16.845], [4.211, 7.088, 12.681], [4.013, 8.036, 16.866], [0.324, 4.07, 13.823], [2.593, 6.434, 17.165], [9.882, 5.571, 12.595], [8.5, 0.313, 14.584], [10.294, 5.583, 15.211]]}, "structure_after_r2SCAN": {"cell_angstrom": [10.5, 10.5, 28.0], "elements": "Si O O O O O Si Si Si O O Si O O O O Si O Si O O Si Si O O O Si O O Si O O Si Si O Si O Si O O Si Si Si O O O O O Si O O O O O O O O O Si O O O Si O Si O Si O O O Si O Hf Hf Hf O O O O O O O O O O O O Hf Hf Hf O O Hf Hf Hf O Hf Hf O Hf Hf O O O O O Hf O O O Hf Hf O Hf O O O Hf O Hf O O O O O O O O Hf O O O O O O Hf Hf Hf O Hf O O O O Gd Gd O O O Sc Sc O O O", "tags": "1110001011101001010110000001010001111000110010010101001010110110100101012222112221122111111211222121212111221111211122122111122222122121222111221111111111", "positions_angstrom": [[8.6, 5.691, 11.558], [8.972, 5.241, 10.052], [4.96, 0.722, 10.384], [1.648, 9.165, 5.796], [3.771, 7.743, 5.418], [7.476, 1.032, 6.059], [3.949, 0.526, 13.977], [8.667, 5.42, 8.472], [8.489, 1.941, 13.653], [1.587, 7.739, 11.877], [5.982, 2.884, 11.38], [5.131, 8.196, 6.205], [9.2, 8.487, 14.699], [7.151, 5.95, 8.352], [3.136, 3.356, 7.361], [5.168, 6.34, 15.245], [9.757, 3.975, 6.449], [7.532, 4.72, 12.253], [4.71, 3.02, 7.333], [3.402, 2.866, 10.94], [1.794, 4.306, 9.56], [0.182, 9.459, 6.412], [2.316, 7.725, 6.114], [6.136, 0.165, 8.081], [9.752, 8.157, 6.074], [8.655, 4.036, 7.638], [6.038, 0.501, 6.521], [10.342, 0.535, 10.358], [9.465, 2.635, 5.644], [2.233, 3.988, 11.105], [4.958, 1.707, 6.395], [1.26, 6.576, 5.695], [10.224, 6.617, 6.259], [2.988, 7.096, 11.514], [3.692, 0.518, 15.717], [4.82, 2.345, 10.408], [6.394, 4.779, 17.601], [5.891, 5.716, 7.363], [1.317, 1.88, 8.663], [0.708, 3.971, 7.166], [6.255, 10.515, 9.694], [6.355, 3.718, 12.702], [0.189, 0.71, 8.821], [9.818, 6.382, 7.831], [6.958, 8.911, 13.302], [0.458, 9.828, 7.988], [9.933, 0.17, 5.696], [7.639, 0.79, 10.065], [9.016, 1.282, 6.412], [8.767, 9.574, 11.704], [6.062, 6.858, 6.189], [8.874, 1.718, 12.132], [9.345, 1.273, 8.033], [4.539, 5.926, 8.255], [3.558, 7.546, 10.079], [2.402, 7.455, 7.724], [7.909, 7.152, 11.53], [9.585, 5.311, 5.521], [8.889, 0.541, 11.036], [5.521, 0.65, 13.947], [4.741, 8.423, 7.776], [9.728, 2.632, 14.447], [7.89, 9.372, 14.557], [5.104, 2.772, 8.877], [7.41, 8.65, 11.748], [5.697, 9.625, 5.698], [1.774, 3.389, 8.232], [1.088, 3.526, 12.115], [5.662, 4.224, 6.763], [5.076, 4.374, 13.361], [3.788, 7.325, 8.531], [6.433, 9.09, 10.514], [4.272, 5.094, 21.91], [7.772, 10.347, 21.928], [6.021, 2.43, 20.813], [7.772, 1.315, 20.536], [2.479, 7.931, 18.777], [4.369, 2.95, 16.401], [6.023, 9.053, 22.298], [4.273, 3.842, 20.325], [7.775, 9.096, 20.343], [5.916, 10.363, 18.003], [3.084, 1.874, 13.702], [6.019, 6.242, 22.343], [6.018, 0.996, 22.349], [2.368, 7.255, 14.853], [3.088, 9.696, 13.682], [2.445, 9.32, 15.508], [4.158, 9.434, 18.313], [5.817, 6.564, 17.02], [6.008, 2.572, 18.732], [4.272, 1.314, 20.528], [9.777, 6.556, 16.84], [0.659, 3.794, 18.233], [4.271, 10.349, 21.925], [0.771, 1.316, 20.529], [0.771, 5.096, 21.916], [7.827, 3.44, 18.148], [4.274, 9.094, 20.342], [3.846, 5.821, 13.933], [7.77, 5.094, 21.914], [0.862, 8.135, 16.667], [2.522, 0.999, 22.346], [9.62, 2.532, 18.75], [5.93, 7.909, 18.651], [1.043, 5.63, 17.657], [2.523, 7.684, 20.822], [9.518, 3.802, 22.289], [2.828, 5.41, 11.702], [0.84, 2.633, 16.546], [4.466, 3.81, 18.204], [0.697, 9.282, 18.282], [9.525, 9.055, 22.299], [7.654, 9.047, 17.975], [9.231, 4.802, 17.65], [0.857, 10.624, 15.472], [7.772, 6.57, 20.53], [9.521, 2.433, 20.817], [4.046, 5.691, 17.753], [9.523, 7.686, 20.824], [2.523, 6.243, 22.343], [9.479, 10.302, 17.613], [2.379, 10.322, 17.892], [9.561, 7.924, 18.674], [2.558, 3.06, 18.626], [2.523, 3.803, 22.281], [0.767, 3.842, 20.332], [9.523, 0.998, 22.35], [2.522, 2.432, 20.812], [7.771, 3.843, 20.328], [7.121, 2.768, 13.836], [9.521, 6.243, 22.344], [0.773, 6.567, 20.529], [2.33, 4.364, 14.696], [0.772, 9.093, 20.342], [9.892, 1.246, 16.168], [0.772, 10.349, 21.924], [6.022, 7.685, 20.822], [6.02, 3.801, 22.282], [2.671, 2.552, 15.482], [7.116, 9.552, 15.986], [7.791, 7.25, 16.957], [4.273, 6.568, 20.525], [2.522, 9.055, 22.296], [0.291, 7.495, 13.574], [6.012, 1.164, 16.067], [7.986, 2.131, 16.659], [4.168, 7.224, 12.617], [3.976, 8.362, 16.666], [0.331, 4.267, 13.762], [2.53, 6.762, 17.002], [9.91, 5.716, 12.515], [8.439, 0.505, 14.484], [10.304, 5.839, 15.104]]}, "run_times": ["melt and quench of 2 cells with the learned potential PET-MAD, 64 runs (154 atoms): 2,725 to 5,747 s each on 4 vCPUs (AMD EPYC, Intel Xeon).", "r²SCAN relaxation in VASP, 128 runs (154 atoms): 889 to 4,118 s each on 16 vCPUs (AMD EPYC, Intel Xeon).", "HSE06 single point in VASP, 4 runs (154 atoms): 1,072 to 1,148 s each on 16 vCPUs (AMD EPYC, Intel Xeon)."]}